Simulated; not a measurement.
{"formula": "Cu3TaS4", "space_group": "P-43m", "property": "Bader charges", "method": {"name": "r²SCAN, with Bader's analysis of the density", "program": "our DFT code", "known_error": "In our tests on over 100 crystals, our DFT code's and VASP's mean charges of an element differed by 0.01 e in the median, and by about 0.3 e at most, in perchlorates, where our DFT code's match a calculation with all the electrons."}, "notes": ["A Bader charge is not an oxidation state: in a salt it's usually smaller, and in an alloy it also counts how the atoms share the space.", "Our own script averages the atoms' charges, and gives any maximum of the density on a bond between two like atoms of a non-metal or metalloid to those atoms.", "The values leave out spin–orbit coupling.", "The remaining notes are on the crystal's structure and ground state.", "r²SCAN puts Cu's and Ag's filled d levels too high, so such a compound's gap is typically 0.6 to 1.1 eV too narrow, and can close."], "structure": {"cell": {"a": 5.493}, "sites": [["Cu", "3c", 0, 0.5, 0.5], ["Ta", "1b", 0.5, 0.5, 0.5], ["S", "4e", 0.2576, 0.2576, 0.2576]], "relaxed_in": "r²SCAN", "starting_structure": "a calculated one from the Materials Project"}, "values": {"mean_charges_e": {"Cu": 0.48, "Ta": 1.86, "S": -0.82}, "mean_basin_volumes_Å3": {"Cu": 14.2, "Ta": 12.9, "S": 27.6}}, "ground_state": {"method": "r²SCAN", "program": "our DFT code", "energy_above_hull_meV_per_atom": 0, "magnetic_order": "none"}, "run_times": {"this_property": ["Our DFT code, r²SCAN single point with Bader charges (8 atoms, 256 k-points): 9 s on 4 vCPUs (AMD EPYC)."]}}